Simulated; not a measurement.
{"formula": "LaCoNiGe2", "space_group": "I-4m2", "property": "Bader charges", "method": {"name": "r²SCAN, with Bader's analysis of the density", "program": "our DFT code", "known_error": "In our tests on over 100 crystals, our DFT code's and VASP's mean charges of an element differed by 0.01 e in the median, and by about 0.3 e at most, in perchlorates, where our DFT code's match a calculation with all the electrons."}, "notes": ["A Bader charge is not an oxidation state: in a salt it's usually smaller, and in an alloy it also counts how the atoms share the space.", "Our own script averages the atoms' charges, and gives any maximum of the density on a bond between two like atoms of a non-metal or metalloid to those atoms.", "Electrons between the atoms, as in an electride, count as an atom's unless the density has a maximum there.", "The remaining notes are on the crystal's structure and ground state.", "r²SCAN puts the magnetic metals Cr, Fe and Co too low in energy beside many of their compounds, so one that has been made can seem unstable, most of all where that element is among its competing phases.", "r²SCAN can give a metal moments that are too large, or that the real one lacks, and can choose the wrong order."], "values": {"mean_charges_e": {"La": 1.53, "Co": -0.15, "Ni": -0.33, "Ge": -0.53}, "mean_basin_volumes_Å3": {"La": 20.9, "Co": 14.0, "Ni": 14.3, "Ge": 18.9}}, "structure": {"cell": {"a": 4.168, "c": 10.008}, "sites": [["La", "2a", 0, 0, 0], ["Co", "2c", 0, 0.5, 0.25], ["Ni", "2d", 0, 0.5, 0.75], ["Ge", "4e", 0, 0, 0.3645]], "relaxed_in": "r²SCAN", "starting_structure": "a calculated one from the Alexandria database"}, "ground_state": {"method": "r²SCAN", "program": "our DFT code", "energy_above_hull_meV_per_atom": 6, "magnetic_order": "ferromagnetic"}, "run_times": {"this_property": ["Our DFT code, r²SCAN single point with Bader charges (5 atoms, 1,152 k-points, spin-polarised): 81 s on 4 vCPUs (AMD EPYC)."]}}